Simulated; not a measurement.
{"formula": "Y3MgAg", "space_group": "Cmcm", "property": "Bader charges", "method": {"name": "r²SCAN, with Bader's analysis of the density", "program": "our DFT code", "known_error": "In our tests on over 100 crystals, our DFT code's and VASP's mean charges of an element differed by 0.01 e in the median, and by about 0.3 e at most, in perchlorates, where our DFT code's match a calculation with all the electrons."}, "notes": ["Sites are numbered by element in the order of the structure's list, and are given only where an element's atoms differ by 0.05 e or more.", "A Bader charge is not an oxidation state: in a salt it's usually smaller, and in an alloy it also counts how the atoms share the space.", "Our own script averages the atoms' charges, and gives any maximum of the density on a bond between two like atoms of a non-metal or metalloid to those atoms.", "Electrons between the atoms, as in an electride, count as an atom's unless the density has a maximum there.", "The remaining notes are on the crystal's structure and ground state.", "r²SCAN can give a metal moments that are too large, or that the real one lacks, and can choose the wrong order."], "caution": "The crystal's structure or ground state is in some doubt; see the notes after the results.", "values": {"mean_charges_e": {"Y": 1.0, "Mg": -0.61, "Ag": -2.13}, "charges_of_unlike_sites_e": {"Y1": 0.84, "Y2": 1.35, "Y3": 0.81}, "mean_basin_volumes_Å3": {"Y": 23.4, "Mg": 26.3, "Ag": 37.6}, "electrons_outside_the_atoms_per_formula_unit": 0.26}, "structure": {"cell": {"a": 5.219, "b": 20.123, "c": 5.203}, "sites": [["Y", "4c", 0, 0.0601, 0.25], ["Y", "4c", 0, 0.2494, 0.25], ["Y", "4c", 0, 0.4365, 0.25], ["Mg", "4c", 0, 0.8453, 0.25], ["Ag", "4c", 0, 0.6601, 0.25]], "relaxed_in": "r²SCAN", "starting_structure": "a calculated one from the Alexandria database"}, "ground_state": {"method": "r²SCAN", "program": "our DFT code", "energy_above_hull_meV_per_atom": 59, "magnetic_order": "ferromagnetic", "kind_of_order_is_decided_in_this_method": false}, "notes_on_the_results": {"notes": ["The density has maxima away from the nuclei, whose 0.26 electrons per formula unit belong to no atom.", "The remaining notes are on the crystal's structure and ground state.", "The magnetic order is undecided, since the lowest states are too close to rank with confidence."]}, "run_times": {"this_property": ["Our DFT code, r²SCAN single point with Bader charges, 2 runs (10 atoms, 336 k-points, spin-polarised): 46 to 94 s each on 16 vCPUs (AMD EPYC)."]}}